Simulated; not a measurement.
{"formula": "Mg(OH)Cl", "space_group": "P6_3mc", "property": "relaxed structure and formation energy", "method": {"name": "r²SCAN+rVV10", "program": "dft", "known_error": "On layered crystals in our tests, it missed measured formation enthalpies by 0.08 eV per atom and volumes by 1.9% on average. Its competing phases and elements may have used any of our builds. Put on one zero, their energies agreed within 0.13 meV per atom in nine of ten, but about one magnetic run in fifty ended in another state."}, "notes": ["A learned potential took the relaxation's first steps, and DFT finished it. No distortion of lower symmetry was looked for, except any that an order of spins or orbitals brings, so the crystal may be unstable against one.", "The hull is built from a list of measured and predicted phases of these elements, in the same method. Most of those were relaxed by a learned potential and then loosely by DFT, which in a few left the potential's cell as it was.", "The formation energy leaves out zero-point energy, which matters with so much hydrogen.", "The formation energy is relative to hcp Mg, O₂ molecules, H₂ molecules and Cl₂ molecules.", "The gap in r²SCAN+rVV10 is typically 20 to 30% too narrow, by our tests."], "values": {"formation_energy_eV_per_atom": -2.057, "energy_above_hull_meV_per_atom": 26, "cohesive_energy_eV_per_atom": 4.14, "band_gap_eV": 5.15, "gap_is_direct": true, "least_direct_gap_eV": 5.15, "density_g_per_cm3": 2.54, "volume_Å3_per_atom": 12.55, "magnetic_order": "none", "dimensions_of_bonding": 2, "is_polar": true, "nearest_neighbours_Å": {"O–H": 0.97, "Mg–O": 2.09, "Mg–Cl": 2.54}, "neighbours": {"Mg": "3 O at 2.09 Å and 3 Cl at 2.54 Å [MgO₃Cl₃ octahedron, angles 83 to 107°]", "O": "1 H at 0.97 Å and 3 Mg at 2.09 Å", "H": "1 O at 0.97 Å, facing 3 Cl at 2.61 Å (O–H···Cl 132°)", "Cl": "3 Mg at 2.54 Å"}, "shortest_distances_of_other_pairs_Å": {"Mg–Mg": 3.36}, "lowest_mixture_of_other_formulas": [{"formula": "Mg2(OH)3Cl", "space_group": "Pnma", "share_of_atoms": 0.75, "formation_energy_eV_per_atom": -2.004, "structure_is_by_analogy": true}, {"formula": "MgCl2", "space_group": "R-3m", "share_of_atoms": 0.25, "formation_energy_eV_per_atom": -2.229, "structure_is_from": "the Materials Project"}], "energy_above_that_mixture_meV_per_atom": 3}, "measured": ["Measured on MgOHCl (phase not stated): formation enthalpy -191.3 kcal/mol (298 K).", "Measured on Mg(OH)Cl (phase not stated): formation enthalpy -799.6 kJ/mol (298 K).", "Measured on MgOHCl (phase not stated): formation enthalpy -799.2 kJ/mol (298 K)."], "structure": {"cell": {"a": 3.363, "c": 10.252}, "sites": [["Mg", "2b", "1/3", "2/3", 0], ["O", "2a", 0, 0, 0.0746], ["H", "2a", 0, 0, 0.1691], ["Cl", "2b", "1/3", "2/3", 0.3397]], "relaxed_in": "r²SCAN+rVV10", "before_relaxation": {"source": "a calculated one from the Open Quantum Materials Database", "space_group": "P6_3mc", "cell": {"a": 3.355, "c": 10.502}, "sites": [["Mg", "2b", "1/3", "2/3", 0], ["O", "2a", 0, 0, 0.0754], ["H", "2a", 0, 0, 0.1686], ["Cl", "2b", "1/3", "2/3", 0.3429]]}}, "notes_on_the_results": {"notes": ["Through its 3 O and 3 Cl, Mg shares edges with 6 Mg.", "The strongest bonds, judged by their lengths, form layers, and the shortest contact between those is H–Cl at 2.61 Å. Between atoms other than H it is O–Cl at 3.34 Å.", "The crystal lies 26 meV per atom above another structure of this formula, one built by analogy with a form of CuOHCl, in space group P2_1/c. That structure has a formation energy of −2.083 eV per atom and 13.6 Å³ per atom, and is listed with 16 atoms in its primitive cell. On its own mesh of k-points, that structure's gap is 6.0 eV in r²SCAN+rVV10.", "The relaxed crystal is itself among the listed phases, one from OQMD.", "No moments survive from a start with parallel spins.", "The band gap is direct, at Γ."]}, "run_times": {"relaxation_and_ground_state": ["The learned potential PET-MAD, first guess at the structure, which DFT may not use (8 atoms): 11 s on 4 vCPUs (AMD EPYC).", "r²SCAN+rVV10 single point (8 atoms, 147 k-points, spin-polarised): 8 s on 4 vCPUs (AMD EPYC).", "r²SCAN+rVV10 relaxation (8 atoms, 147 k-points, 8 steps): 12 s on 4 vCPUs (AMD EPYC).", "r²SCAN+rVV10 relaxation (8 atoms, 484 k-points, 2 steps): 6 s on 16 vCPUs (AMD EPYC).", "r²SCAN+rVV10 single point with band energies, 2 runs (8 atoms, 147 k-points): 6 s (bands at 3 k-points) and 10 s (bands at 57 k-points) on 4 vCPUs (AMD EPYC).", "Together these used 4.7 vCPU-minutes."]}}